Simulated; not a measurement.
{"formula": "SrPdAs", "space_group": "P6_3/mmc", "property": "Raman spectrum", "method": {"name": "harmonic modes at Γ, from force constants by perturbation theory in r²SCAN", "program": "The DFT code, with our own scripts for the modes and their symmetries", "known_error": "In our tests on 8 metals, half of 23 measured Raman lines were met within 2.1%, but three were 13 to 15% off."}, "notes": ["Only a few kinds of bond are examined in naming a mode's motion, so it may also stretch others.", "The lines' areas aren't calculated.", "The k-points can move a metal's low modes far: in our tests a denser mesh raised one by half in one metal, and made a large imaginary one real in another."], "caution": "Some of these results are doubtful; see the notes after them.", "values": {"lines_allowed_by_symmetry": 2, "strongest_line_cm-1": null, "strongest_line_percent_of_area": null, "strongest_line_efficiency_1e-9_per_cm_per_sr": null, "total_efficiency_1e-9_per_cm_per_sr": null, "lines": [{"frequency_cm-1": 62, "symmetry": "E2g", "kinetic_energy_and_motion": "Pd 62%, As 38%"}, {"frequency_cm-1": 222, "symmetry": "E2g", "kinetic_energy_and_motion": "As 62%, Pd 38%; stretches Pd–As"}], "optical_modes_by_where_symmetry_allows_them": {"Raman": "2E2g", "infrared": "2A2u + 2E1u", "neither Raman nor infrared": "2B1g + B2u + E2u"}}, "structure": {"cell": {"a": 4.284, "c": 8.954}, "sites": [["Sr", "2a", 0, 0, 0], ["Pd", "2c", "1/3", "2/3", 0.25], ["As", "2d", "1/3", "2/3", 0.75]], "relaxed_in": "r²SCAN", "starting_structure": "a calculated one from the Materials Project"}, "ground_state": {"method": "r²SCAN", "program": "dft", "energy_above_hull_meV_per_atom": 0, "magnetic_order": "none"}, "notes_on_the_results": {"notes": ["In r²SCAN the crystal has no gap, so any laser would be in resonance.", "A separate calculation of its harmonic spectrum, by frozen waves, found no imaginary mode at its own wavevectors."]}, "run_times": {"this_property": ["r²SCAN DFPT Γ-point phonons with their ground state (6 atoms, 864 k-points): 2.8 min on 16 vCPUs (AMD EPYC)."]}}